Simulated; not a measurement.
{"formula": "La8GaBi5", "space_group": "I-4", "property": "magnetic ordering temperature, exchange couplings and magnons", "method": {"name": "r²SCAN linear response, with a classical Monte Carlo", "program": "The DFT code and UppASD 6.0.2"}, "notes": ["The spins are turned slightly, with all the electrons free to relax, and the energy is mapped on E = −Σ J e·e over pairs of unit vectors, so a positive J favours parallel spins.", "The Curie–Weiss temperature is much rougher than an ordering temperature, and can have the wrong sign where couplings compete.", "A coupling's neighbours are the number of such pairs that an atom of its first site has, on average.", "An element's sites are numbered as they come in the structure.", "The values leave out spin–orbit coupling."], "caution": "Some of these results are doubtful; see the notes after them.", "values": {"curie_temperature_K": 167, "mean_field_temperature_K": 241, "curie_weiss_temperature_K": 241, "model_keeps_the_order": true, "magnon_bandwidth_meV": 416, "mean_spins_with_what_they_induce_μB": {"La1": 0.5, "La2": 0.4}, "chief_couplings": [{"pair": "La1–La2", "distance_Å": 3.67, "neighbours": 1, "J_meV": 10.0}, {"pair": "La1–La2", "distance_Å": 3.81, "neighbours": 1, "J_meV": 12.4}, {"pair": "La1–La2", "distance_Å": 4.12, "neighbours": 1, "J_meV": 4.4}, {"pair": "La1–La2", "distance_Å": 4.51, "neighbours": 1, "J_meV": 3.8}, {"pair": "La1–La2", "distance_Å": 4.74, "neighbours": 1, "J_meV": 4.0}, {"pair": "La1–La1", "distance_Å": 3.72, "neighbours": 1, "J_meV": 9.6}, {"pair": "La1–La1", "distance_Å": 4.65, "neighbours": 2, "J_meV": 4.7}, {"pair": "La2–La2", "distance_Å": 4.04, "neighbours": 1, "J_meV": 3.0}]}, "structure": {"cell": {"a": 9.748, "c": 9.875}, "sites": [["La", "8g", 0.0699, 0.1773, 0.2974], ["La", "8g", 0.0708, 0.3052, 0.9483], ["Ga", "2a", 0, 0, 0], ["Bi", "2c", 0, 0.5, 0.25], ["Bi", "8g", 0.1193, 0.2518, 0.6221]], "relaxed_in": "r²SCAN+rVV10", "starting_structure": "a calculated one from the Alexandria database"}, "ground_state": {"method": "r²SCAN+rVV10", "program": "dft", "energy_above_hull_meV_per_atom": 19, "magnetic_order": "ferromagnetic"}, "notes_on_the_results": {"notes": ["No d or f shell in it has a moment of over 0.25 μB, so the model takes the atoms with the largest moments for its spins. Such moments needn't act as rigid spins, so its temperatures may be far off.", "In this calculation it is a metal.", "All of one atom's couplings add up to: La1 +68.8, La2 +54.3 meV. The model fades them out between 12 and 24 Å, and each sum is of the faded ones, though the chief couplings are given whole. Couplings that aren't listed change these sums markedly.", "In the model this order is stable against every small turn, so no spiral, canting or other order lies lower.", "Moments this small change their size as they turn, which the model leaves out, so the temperatures may be wrong by a factor of two or more.", "The magnons are from linear spin-wave theory without anisotropy, and the stiffness D of ħω = Dq² is 164 meV Å², the geometric mean of three principal values that run from 76 to 750. That is an exchange stiffness A of 0.50 pJ/m. But the long waves depend too much on distant couplings for that to be given as a value. The higher magnons would be broadened by the electrons' spin flips. The model holds these small moments at a fixed size, so its magnons may be far off.", "The response is on a k-mesh of 216 points, with a smearing of 0.1 eV.", "A metal's distant couplings converge slowly. In our test on 142 metals of up to 16 atoms, by the force theorem, a k-mesh 1.5 times as fine, with the couplings faded out by 36 Å, changed the mean-field temperature by a median 1%. It changed those stiffnesses and magnon speeds that we would give as values by a median 3%, and one in ten by over 14%, and it reversed the order's stability against small turns in 9 of the metals.", "The remaining notes are on the crystal's structure and ground state.", "DFT often gives a metal weak moments that the real one lacks, so this one's may not be real."]}, "run_times": {"this_property": ["r²SCAN single point (14 atoms, 32 k-points, spin-polarised, light settings): 34 s on 4 vCPUs (AMD EPYC).", "r²SCAN single point with exchange couplings (14 atoms, 6×6×6 k-mesh, spin-polarised): 32 min on 60 vCPUs (Intel Xeon).", "UppASD, classical Heisenberg Monte Carlo temperature scan with the model's ground state and spin waves (8 spins and 3,910 couplings per cell, supercells of some thousands of spins): 8.1 min on 2 vCPUs (AMD EPYC).", "Together these used 32 vCPU-hours."]}}